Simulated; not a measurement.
{"formula": "K2Tl2CdF6", "space_group": "C2/m", "property": "electric field gradients and quadrupole couplings", "method": {"name": "r²SCAN", "program": "dft", "known_error": "In our tests on 74 crystals, 83 quadrupole couplings of various elements lay typically 10% from the measured ones, and within 25% four times in five, though small ones can be far off."}, "notes": ["The gradients are for atoms at rest. Vzz is the tensor's principal value of largest size. A coupling is the size of eQVzz/h, for the isotope's tabulated quadrupole moment Q (Stone, IAEA, INDC(NDS)-0833, 2021). A site's number counts its element's sites in the structure's order.", "Spin–orbit coupling is left out, which can move the gradients at and beside Tl. In our tests it moved some heavy elements' by next to nothing, and Bi's in Bi₂Se₃ by over half.", "We haven't compared a gradient at Tl with measurement, so the known error doesn't cover it.", "The remaining notes are on the crystal's structure and ground state.", "Without spin–orbit coupling, the gap in r²SCAN of a halide of Tl or Pb is typically about 10% too narrow.", "With spin–orbit coupling a gap in r²SCAN is usually too narrow, so it needn't be nearer the real one than the gap without."], "caution": "Some of these results are doubtful; see the notes after them.", "structure": {"cell": {"a": 6.607, "b": 10.9, "c": 6.489, "beta": 107.33}, "sites": [["K", "4g", 0, 0.3442, 0], ["Tl", "4h", 0, 0.1749, 0.5], ["Cd", "2a", 0, 0, 0], ["F", "4i", 0.1997, 0, 0.7687], ["F", "8j", 0.2002, 0.1502, 0.1929]], "relaxed_in": "r²SCAN", "starting_structure": "a calculated one from the Alexandria database"}, "values": {"sites": {"K": {"Vzz_1e21_V_per_m2": -1.74, "asymmetry": 0.86, "Vzz_axis": "along a", "isotope": "39K", "quadrupole_coupling_size_MHz": 2.54, "highest_NQR_line_MHz": 1.42}, "Tl": {"Vzz_1e21_V_per_m2": -6.81, "asymmetry": 0.75}, "Cd": {"Vzz_1e21_V_per_m2": 3.2, "asymmetry": 0.95}, "F1": {"Vzz_1e21_V_per_m2": 2.62, "asymmetry": 0.0}, "F2": {"Vzz_1e21_V_per_m2": 4.84, "asymmetry": 0.43}}}, "ground_state": {"method": "r²SCAN", "program": "dft", "energy_above_hull_meV_per_atom": 46, "magnetic_order": "none"}, "notes_on_the_results": {"notes": ["Where the asymmetry is near 1, Vzz's sign and axis say little."]}, "run_times": {"this_property": ["r²SCAN single point with electric field gradients (11 atoms, 192 k-points): 27 s on 4 vCPUs (Intel Xeon)."]}}